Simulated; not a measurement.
{"material": "YIn₃ on 4H-SiC(000-1)", "family": "contacts to silicon carbide", "design": {"semiconductor": "4H-SiC", "face": "(000-1)", "contact": "YIn3"}, "name": "YIn₃ on 4H-SiC(000-1)", "semiconductor": "4H-SiC", "semiconductor_face": "(000-1)", "contact": "YIn3", "contact_structure": "relaxed from COD 1539399", "contact_space_group": "Pm-3m", "spin": "none, so any magnetic order is left out", "terminating_element": null, "segregated_element": null, "method": "Periodic cells of alternating semiconductor and contact, each with two interfaces and its own orientation of the contact, which takes the strain. The learned potential PET-MAD chose each cell's endings and arrangement. Our DFT code then relaxed all but the semiconductor's middle in r²SCAN (PAW, 480 eV). A barrier joins r²SCAN's Fermi level to the bulk's HSE06 band edges through the electrostatic potential in that middle, with spin–orbit coupling in the valence edge. It is the named face's, and the interface energy is the mean of that face's and the opposite one's. The interface energy is against the bulk semiconductor and the strained contact, whose strain energy is the learned potential's, at the chemical potentials given, which are in the middle of any range that is left free, and against the pure element for any added atoms. That with no reservoir has each cell at the potentials that favour it least, of those that the two crystals allow. A relaxation has settled once its forces are under 0.12 eV/Å and the next step promises under 0.03 eV, or once they are under 0.35 eV/Å and two steps have gained under 0.03 eV.", "check_against_measurements": {"summary": "This method failed its comparison with measurements on such contacts. Against 8 published barriers of cleanly laid or reacted contacts on bare 6H-SiC, it was 0.39 eV off (root mean square), and 0.18 eV too high on average. Seven more, on oxygen-covered 3C-SiC, were 0.71 eV too low. Over all 15, the difference between two contacts was 0.51 eV off, which is worse than the 0.41 eV of predicting none, and had the right sign in only 12 of 23 pairs that differ by 0.2 eV or more. Most compounds, and interface energies, are unchecked. The calculated gaps are 0.11 to 0.14 eV under the measured ones in Hara's thesis (Kyoto University). So these values are this method's, and aren't known to be a real contact's.", "properties": {}}, "notes": ["with one cell, the barrier is that of the arrangement found, and another search could give a different one", "on this polar face the barrier is rough, as the potential's slope in the semiconductor's middle is followed in a straight line to the face", "every interface is clean and at 0 K; the search lets the outer 3 to 4 Å of each crystal mix, which for a reactive metal can take up most or all of the contact, as that may be only 11 Å thick", "the search is short and can miss the lowest arrangement, and the barriers have no image lowering or band bending", "the k-mesh is shifted to leave out the zone's centre, so states at a band's very edge aren't sampled; a negative barrier means that the Fermi level lies in the band, and its size is rough", "VASP supplied the band edges' small steps from the k-mesh to the true extrema, and the spin–orbit shift", "the search could add or remove outer atoms, so the element that meets the contact needn't be the one that usually ends this face"], "caution": "Some of these results are doubtful; see the notes after them.", "electron_barrier_eV": 2.82, "hole_barrier_eV": 0.31, "hse06_band_gap_eV": 3.14, "interface_energy_J_per_m2": 1.56, "interface_energy_with_no_reservoir_J_per_m2": 1.99, "values_are": "means over the cells", "cells_without_a_result": 0, "barrier_standard_error_eV": 0.27, "barrier_standard_error_is": "from the 0.27 eV by which such a contact's cells usually scatter", "chemical_potentials_against_the_elements_eV": {"Si": -0.36, "C": -0.36, "Y": -1.08, "In": -0.36}, "cells": [{"contact_face": "(111)", "contact_strains_percent": [-5.7, -5.7], "area_angstrom2": 32.8, "formula": "C36In12Si38Y5", "electron_barrier_eV": 2.82, "hole_barrier_eV": 0.31, "interface_energy_J_per_m2": 1.56, "rough_electron_barrier_at_the_opposite_face_eV": 1.32, "k_mesh": [6, 6, 1], "largest_force_eV_per_angstrom": 0.043, "relaxation_settled": true, "thickest_mixed_layer_angstrom": 0.0, "contact_atoms": 17, "contact_atoms_over_3.6_angstrom_from_the_semiconductors": 10, "structure_from_the_learned_potential": {"lattice_angstrom": [[6.152, 0.0, 0.0], [3.076, 5.327, 0.0], [3.955, 2.257, 36.712]], "species": ["In", "Y", "In", "In", "In", "Y", "In", "Si", "Si", "Si", "Si", "C", "C", "C", "C", "Si", "Si", "Si", "Si", "C", "C", "C", "C", "Si", "Si", "Si", "Si", "C", "C", "C", "C", "Si", "Si", "Si", "Si", "C", "C", "C", "C", "Si", "Si", "Si", "Si", "C", "C", "C", "C", "Si", "Si", "Si", "Si", "C", "C", "C", "C", "Si", "Si", "Si", "Si", "C", "C", "C", "C", "Si", "Si", "Si", "Si", "C", "C", "C", "C", "Si", "Si", "Si", "Si", "C", "C", "C", "C", "Si", "Si", "In", "Y", "Y", "In", "In", "In", "In", "In", "Y", "In"], "cartesian_positions_angstrom": [[3.051, 3.546, -15.986], [4.693, 0.94, -15.783], [1.591, 0.921, -15.204], [6.194, 3.595, -15.195], [3.38, 0.192, -12.934], [3.076, 3.557, -12.858], [6.073, 1.731, -12.75], [7.652, 2.644, -10.421], [6.156, 0.042, -10.404], [4.648, 2.649, -10.403], [6.15, 5.329, -10.356], [3.074, 3.553, -9.858], [4.616, 0.893, -9.738], [1.54, 0.892, -9.74], [6.153, 3.554, -9.741], [3.074, 3.554, -7.902], [1.536, 0.893, -7.86], [6.152, 3.55, -7.861], [4.617, 0.893, -7.857], [4.608, 4.438, -7.263], [3.076, 1.786, -7.26], [7.694, 4.439, -7.261], [6.152, 1.779, -7.244], [3.076, 1.781, -5.355], [4.611, 4.439, -5.356], [6.152, 1.778, -5.348], [7.692, 4.44, -5.355], [4.612, 0.889, -4.727], [6.152, 3.554, -4.727], [1.539, 0.888, -4.727], [3.075, 3.553, -4.723], [4.614, 0.888, -2.832], [6.152, 3.552, -2.832], [1.538, 0.888, -2.832], [3.076, 3.552, -2.832], [0.0, 0.0, -2.209], [7.69, 2.664, -2.209], [6.152, 5.327, -2.209], [4.614, 2.664, -2.209], [0.0, 0.0, -0.315], [7.69, 2.664, -0.315], [6.152, 5.327, -0.315], [4.614, 2.664, -0.315], [4.614, 0.888, 0.315], [6.152, 3.552, 0.315], [1.538, 0.888, 0.315], [3.076, 3.552, 0.315], [4.614, 0.888, 2.203], [6.152, 3.552, 2.203], [1.538, 0.888, 2.203], [3.076, 3.552, 2.203], [3.076, 1.776, 2.826], [4.614, 4.44, 2.826], [6.152, 1.776, 2.826], [7.69, 4.44, 2.826], [3.076, 1.775, 4.729], [4.614, 4.439, 4.728], [6.15, 1.774, 4.73], [7.689, 4.44, 4.729], [4.612, 0.886, 5.358], [6.152, 3.551, 5.352], [1.538, 0.887, 5.352], [3.075, 3.55, 5.351], [1.536, 0.884, 7.253], [6.15, 3.548, 7.253], [3.079, 3.551, 7.255], [4.612, 0.885, 7.267], [0.005, -0.003, 7.86], [4.616, 2.665, 7.86], [7.689, 2.66, 7.862], [6.142, 5.319, 7.878], [1.572, 2.679, 9.779], [3.07, 5.304, 9.784], [4.593, 2.665, 9.784], [3.077, -0.004, 9.8], [4.612, 0.883, 10.301], [3.084, 3.552, 10.391], [1.532, 0.895, 10.399], [6.159, 3.536, 10.4], [1.38, 1.092, 12.297], [6.258, 3.302, 12.297], [4.738, 0.955, 12.552], [3.082, 3.548, 12.832], [5.888, 5.168, 14.607], [7.379, 2.477, 15.427], [4.385, 2.505, 15.645], [8.985, 5.185, 15.652], [2.752, 1.574, 18.039], [4.344, 4.27, 18.329], [5.86, 1.592, 18.606], [7.362, 4.238, 18.045]]}, "structure_relaxed_in_r2scan": {"lattice_angstrom": [[6.152, 0.0, 0.0], [3.076, 5.327, 0.0], [4.019, 2.304, 36.898]], "species": ["In", "Y", "In", "In", "In", "Y", "In", "Si", "Si", "Si", "Si", "C", "C", "C", "C", "Si", "Si", "Si", "Si", "C", "C", "C", "C", "Si", "Si", "Si", "Si", "C", "C", "C", "C", "Si", "Si", "Si", "Si", "C", "C", "C", "C", "Si", "Si", "Si", "Si", "C", "C", "C", "C", "Si", "Si", "Si", "Si", "C", "C", "C", "C", "Si", "Si", "Si", "Si", "C", "C", "C", "C", "Si", "Si", "Si", "Si", "C", "C", "C", "C", "Si", "Si", "Si", "Si", "C", "C", "C", "C", "Si", "Si", "In", "Y", "Y", "In", "In", "In", "In", "In", "Y", "In"], "cartesian_positions_angstrom": [[2.868, 3.436, -15.987], [4.642, 0.909, -15.849], [1.521, 0.839, -15.149], [6.096, 3.567, -15.148], [3.335, 0.152, -12.939], [3.124, 3.581, -12.777], [5.99, 1.683, -12.771], [7.659, 2.648, -10.437], [6.162, 0.063, -10.396], [4.672, 2.644, -10.396], [6.161, 5.334, -10.368], [3.088, 3.56, -9.876], [4.619, 0.892, -9.722], [1.554, 0.9, -9.743], [6.169, 3.561, -9.743], [3.084, 3.558, -7.902], [1.545, 0.898, -7.863], [6.163, 3.554, -7.863], [4.624, 0.895, -7.852], [4.617, 4.442, -7.263], [3.084, 1.79, -7.257], [7.704, 4.441, -7.257], [6.161, 1.782, -7.241], [3.08, 1.784, -5.353], [4.615, 4.44, -5.356], [6.157, 1.779, -5.348], [7.698, 4.44, -5.353], [4.616, 0.89, -4.73], [6.155, 3.556, -4.729], [1.543, 0.89, -4.729], [3.08, 3.555, -4.724], [4.614, 0.888, -2.832], [6.152, 3.552, -2.832], [1.538, 0.888, -2.832], [3.076, 3.552, -2.832], [0.0, 0.0, -2.209], [7.69, 2.664, -2.209], [6.152, 5.327, -2.209], [4.614, 2.664, -2.209], [0.0, 0.0, -0.315], [7.69, 2.664, -0.315], [6.152, 5.327, -0.315], [4.614, 2.664, -0.315], [4.614, 0.888, 0.315], [6.152, 3.552, 0.315], [1.538, 0.888, 0.315], [3.076, 3.552, 0.315], [4.614, 0.888, 2.203], [6.152, 3.552, 2.203], [1.538, 0.888, 2.203], [3.076, 3.552, 2.203], [3.076, 1.776, 2.826], [4.614, 4.44, 2.826], [6.152, 1.776, 2.826], [7.69, 4.44, 2.826], [3.077, 1.776, 4.726], [4.614, 4.44, 4.725], [6.151, 1.775, 4.728], [7.69, 4.44, 4.726], [4.612, 0.886, 5.354], [6.153, 3.552, 5.347], [1.539, 0.888, 5.347], [3.076, 3.552, 5.346], [1.537, 0.887, 7.242], [6.15, 3.55, 7.242], [3.08, 3.553, 7.241], [4.613, 0.887, 7.255], [0.006, 0.0, 7.852], [4.617, 2.668, 7.852], [7.69, 2.664, 7.855], [6.142, 5.321, 7.87], [1.57, 2.681, 9.757], [3.071, 5.302, 9.76], [4.59, 2.672, 9.76], [3.071, -0.003, 9.78], [4.61, 0.885, 10.282], [3.08, 3.554, 10.396], [1.529, 0.896, 10.392], [6.155, 3.539, 10.392], [1.392, 1.092, 12.277], [6.258, 3.321, 12.276], [4.693, 0.93, 12.481], [3.095, 3.559, 12.806], [5.882, 5.166, 14.633], [7.392, 2.485, 15.475], [4.386, 2.488, 15.668], [8.968, 5.205, 15.673], [2.746, 1.576, 18.107], [4.331, 4.264, 18.306], [5.846, 1.587, 18.874], [7.362, 4.235, 18.11]]}}], "notes_on_the_results": {"notes": ["at hole barriers under 0.48 eV the Fermi level is inside r²SCAN's own valence band, whose holes may hold the barrier up", "the search could add or remove atoms at the chemical potentials given, as if from a reservoir, and the interface energy includes what that gained; had the two crystals been their only source, with pure elements left over, the same cells would give 1.99 J/m², or less if those elements reacted in turn"]}, "run_times": ["structure search with the learned potential PET-MAD (91 atoms): 388 s on 16 vCPUs (Intel Xeon).", "r²SCAN relaxation in our DFT code (91 atoms): 166 s on 16 vCPUs (AMD EPYC).", "r²SCAN single point in our DFT code (91 atoms): 235 s on 16 vCPUs (Intel Xeon)."]}